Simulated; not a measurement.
{"formula": "KZn2NpCl8", "space_group": "R-3", "property": "Mössbauer parameters", "of": {"nucleus": "237Np"}, "method": {"name": "r²SCAN", "program": "dft", "known_error": "In our tests its isomer shifts missed 6 measured ones by 6 mm/s on average, of a range of 92."}, "notes": ["The parameters are for atoms at rest. They are calculated with harder PAW data than usual. Velocities are for the γ ray of 59.54 keV. They are calculated without the U, on the structure and in the magnetic order that r²SCAN+U gave. The coupling is eQVzz, for the ground level's tabulated quadrupole moment Q of +3886 mb (Stone, IAEA, INDC(NDS)-0833, 2021).", "The isomer shift is against NpAl₂, from the density at the nucleus by a straight line that is fitted to the measured shifts of 6 sites. So few sites, of which only one is in a metal, make the known error itself unsure. The one of Np(VI) was missed by 16 mm/s when it was left out of the fit. We haven't compared this nucleus's calculated couplings with measured ones.", "Spin–orbit coupling is left out, which can move the gradients at and beside Np. In our tests it moved some heavy elements' by next to nothing, and Bi's in Bi₂Se₃ by over half.", "The gradients are those of the magnetic state, whose order, uneven filling of the orbitals or slight distortion can give a site a gradient or an asymmetry that the structure's symmetry forbids.", "The remaining notes are on the crystal's structure and ground state.", "The ground state's moments on neptunium are the spins alone, without the orbital moments that spin–orbit coupling brings. The real moments on neptunium, and their order, may be quite different, or they may vanish.", "r²SCAN+U can choose the wrong magnetic order, or give one to a crystal that really has none."], "caution": "The crystal's structure or ground state is in some doubt; see the notes after the results.", "values": {"sites": {"Np": {"isomer_shift_mm_per_s": 31, "quadrupole_coupling_mm_per_s": null}}}, "structure": {"cell": {"a": 6.408, "c": 28.347}, "sites": [["K", "3a", 0, 0, 0], ["Zn", "6c", 0, 0, 0.2557], ["Np", "3b", 0, 0, 0.5], ["Cl", "6c", 0, 0, 0.3326], ["Cl", "18f", 0.0087, 0.3262, 0.8919]], "relaxed_in": "r²SCAN+U (U = 1 eV on Np)", "starting_structure": "a calculated one from the Alexandria database"}, "ground_state": {"method": "r²SCAN+U", "program": "dft", "energy_above_hull_meV_per_atom": 60, "magnetic_order": "ferromagnetic", "kind_of_order_is_decided_in_this_method": false}, "notes_on_the_results": {"notes": ["At Np the calculation gives a quadrupole coupling eQVzz of −26.49 mm/s, from Vzz = −13.5 along c and η = 0, with Vzz in 10²¹ V/m².", "No quadrupole coupling is given as a value, since the f shell may be partly filled, and this calculation can't be relied on for which of its orbitals are filled.", "No hyperfine field is given, since at Np it usually comes mostly from the 5f electrons' orbital moment, which needs spin–orbit coupling.", "The remaining notes are on the crystal's structure and ground state.", "The magnetic order is undecided, since the lowest states are too close to rank with confidence.", "The electrons with a U may settle in several states, and this is the lowest that a search found in this cell."]}, "run_times": {"this_property": ["r²SCAN single point (12 atoms, 32 k-points, spin-polarised): 45 s on 4 vCPUs (Intel Xeon).", "r²SCAN single point (12 atoms, 108 k-points, spin-polarised): 19 s on 16 vCPUs (Intel Xeon).", "r²SCAN single point with electric field gradients (12 atoms, 108 k-points, spin-polarised, 800 eV cutoff): 66 s on 16 vCPUs (Intel Xeon).", "Together these used 26 vCPU-minutes."]}}